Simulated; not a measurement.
{"formula": "C4H6CoN14", "space_group": "P-1", "property": "refractive index and optical absorption", "method": {"name": "r²SCAN+rVV10 by independent particles, moved to HSE06's gap, without excitons, local fields, phonons or spin–orbit coupling", "program": "dft", "known_error": "We have no test on magnets, and in our tests on 54 other crystals with direct gaps over 1.2 eV, it missed the refractive index measured below the gap by 3% on average."}, "notes": ["HSE06 can open a false gap in a magnetic chalcogenide, pnictide or intermetallic compound of V, Cr, Fe, Co or Ni that is really a metal, or make a real gap far too wide: in one of our tests three times the measured one.", "The onsets share the error of HSE06's gap. In our tests on 44 magnetic insulators of 3d metals, HSE06 missed the measured gap, mostly an edge of absorption, by 0.7 eV on average, and was usually too wide.", "The remaining notes are on the crystal's structure and ground state.", "r²SCAN makes azides too stable beside N₂. So an azide can seem stable though the real one would release energy by giving off N₂.", "Without a U, the gap in r²SCAN+rVV10 of a compound with moments on an open d shell can be several times too narrow.", "r²SCAN+rVV10 can choose the wrong magnetic order, or give one to a crystal that really has none."], "caution": "Some of these results are doubtful; see the notes after them.", "structure": {"cell": {"a": 6.559, "b": 8.867, "c": 9.338, "alpha": 76.11, "beta": 88.14, "gamma": 70.22}, "sites": [["Co", "1a", 0, 0, 0], ["Co", "1f", 0.5, 0, 0.5], ["C", "2i", 0.0121, 0.2311, 0.4286], ["C", "2i", 0.2302, 0.2465, 0.8798], ["C", "2i", 0.3284, 0.5225, 0.6618], ["C", "2i", 0.3891, 0.4772, 0.8261], ["N", "2i", 0.0446, 0.4731, 0.3527], ["N", "2i", 0.0974, 0.6088, 0.6267], ["N", "2i", 0.1135, 0.8897, 0.2203], ["N", "2i", 0.1347, 0.2679, 0.0977], ["N", "2i", 0.1367, 0.1836, 0.9944], ["N", "2i", 0.2189, 0.2126, 0.4418], ["N", "2i", 0.2225, 0.3788, 0.0491], ["N", "2i", 0.2333, 0.3651, 0.3935], ["N", "2i", 0.2634, 0.8897, 0.2853], ["N", "2i", 0.2957, 0.8674, 0.9184], ["N", "2i", 0.2824, 0.3678, 0.9118], ["N", "2i", 0.3167, 0.8821, 0.7909], ["N", "2i", 0.334, 0.8929, 0.6639], ["N", "2i", 0.4167, 0.8817, 0.3525], ["H", "2i", 0.0629, 0.8623, 0.5484], ["H", "2i", 0.2597, 0.2079, 0.7779], ["H", "2i", 0.3421, 0.5859, 0.8713], ["H", "2i", 0.3745, 0.4132, 0.6173], ["H", "2i", 0.4148, 0.6039, 0.6067], ["H", "2i", 0.4351, 0.5838, 0.1571]], "relaxed_in": "r²SCAN+rVV10", "starting_structure": "a measured one from the Crystallography Open Database"}, "values": {"refractive_index_at_long_wavelengths": 1.81, "electronic_permittivity": 3.26, "refractive_index_at_589_nm": 1.85, "refractive_index_at_589_nm_by_polarisation": {"at 32° from b": 1.66, "at 31° from a": 1.85, "at 27° from c": 2.01}, "birefringence_at_long_wavelengths": 0.301, "birefringence_at_589_nm": 0.341, "abbe_number": 26, "onset_of_direct_absorption_at_1_per_μm_eV": 3.64, "onset_above_band_gap_eV": 0.02, "onset_of_direct_absorption_at_10_per_μm_eV": 4.0, "direct_absorption_at_589_nm_per_μm": 0, "efficiency_of_an_ideal_solar_cell_0.5_μm_thick_by_direct_absorption_percent": 0.7}, "ground_state": {"method": "r²SCAN+rVV10", "program": "dft", "energy_above_hull_meV_per_atom": 370, "magnetic_order": "antiferromagnetic"}, "notes_on_the_results": {"notes": ["Every transition is moved up by 2.30 eV, which makes the least direct gap 3.64 eV, as in HSE06. That is also its band gap, to within 0.02 eV.", "The transition across r²SCAN+rVV10's least direct gap is forbidden or nearly so: its Kane energy 2|p|²/m is under 0.01 eV. The first transition at that point whose mean Kane energy is 1 eV or more lies 2.34 eV higher.", "Some polarisation reaches 1 per μm at 3.64 eV, and at 4.97 eV all of them do, a spread of 1.33 eV. The first polarisation lies at 44° from c and the last at 52° from b, 84° apart. In between, the strongest absorption falls back to 0.15 per μm, at 4.66 eV.", "Up to 11 eV, the mean ε₂, smoothed by 0.1 eV, has 6 peaks, of which the lowest in energy and the most prominent are 0.96 at 4.0 eV, 2.4 at 6.1 eV, 3.2 at 7.4 eV and 6.1 at 8.8 eV.", "The shift exceeds the gap that it corrects, so the strength of the absorption near the edge is uncertain. Where that absorption is strong, the index is uncertain too, even at long wavelengths. In a magnet one shift for all transitions is crude, and those within an ion's own shell, which colour many such crystals, are missing.", "The remaining notes are on the crystal's structure and ground state.", "Its volume ends 5% smaller than in the measured structure from which it began."]}, "run_times": {"this_property": ["HSE06 single point with band energies (100 atoms, 8 k-points, bands at 4 k-points, spin-polarised): 2.4 min on 32 vCPUs (AMD EPYC).", "r²SCAN+rVV10 single point with independent-particle optics (100 atoms, 48 k-points, 478 bands, k·p interpolation between the k-points, spin-polarised): 6.3 min on 16 vCPUs (AMD EPYC).", "r²SCAN+rVV10 single point with independent-particle optics, with its SCF unconverged, 2 runs (100 atoms, 48 k-points, 1 k-point for the optics, 139 empty bands, spin-polarised): 29 to 61 min each on 16 vCPUs (AMD EPYC).", "r²SCAN+rVV10 single point with independent-particle optics (100 atoms, 48 k-points, 1 k-point for the optics, 139 empty bands, spin-polarised): 40 min on 32 vCPUs (Intel Xeon).", "Together these used 48 vCPU-hours."]}}